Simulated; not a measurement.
{"formula": "Cd(OH)F", "space_group": "P2_12_12_1", "property": "electric field gradients and quadrupole couplings", "method": {"name": "r²SCAN", "program": "dft", "known_error": "In our tests on 74 crystals, 83 quadrupole couplings of various elements lay typically 10% from the measured ones, and within 25% four times in five, though small ones can be far off."}, "notes": ["The gradients are for atoms at rest. Vzz is the tensor's principal value of largest size. A coupling is the size of eQVzz/h, for the isotope's tabulated quadrupole moment Q (Stone, IAEA, INDC(NDS)-0833, 2021).", "Our tests had no ²H. Where water or a CH₃, NH₃ or NH₄ group turns, a measured coupling is an average, and can be far smaller.", "The remaining notes are on the crystal's structure and ground state.", "The gap in r²SCAN is typically 20 to 30% too narrow, by our tests."], "caution": "Some of these results are doubtful; see the notes after them.", "values": {"sites": {"Cd": {"Vzz_1e21_V_per_m2": -9.58, "asymmetry": 0.88}, "O": {"Vzz_1e21_V_per_m2": 8.12, "asymmetry": 0.15, "Vzz_axis": "towards a neighbouring H", "isotope": "17O", "quadrupole_coupling_size_MHz": 5.02, "highest_NQR_line_MHz": 1.5}, "H": {"Vzz_1e21_V_per_m2": 3.59, "asymmetry": 0.02, "isotope": "2H", "quadrupole_coupling_size_MHz": 0.248, "highest_NQR_line_MHz": 0.188}, "F": {"Vzz_1e21_V_per_m2": -3.1, "asymmetry": 0.94}}}, "structure": {"cell": {"a": 4.815, "b": 5.556, "c": 6.855}, "sites": [["Cd", "4a", 0.2352, 0.0148, 0.1259], ["O", "4a", 0.0108, 0.3751, 0.1217], ["H", "4a", 0.1717, 0.4823, 0.1179], ["F", "4a", 0.0263, 0.3474, 0.6256]], "relaxed_in": "r²SCAN", "starting_structure": "a calculated one from the Open Quantum Materials Database"}, "ground_state": {"method": "r²SCAN", "program": "dft", "energy_above_hull_meV_per_atom": 0, "magnetic_order": "none"}, "notes_on_the_results": {"notes": ["By Löwdin's projections, O's p orbital along the axis of Vzz holds 1.57 electrons, and the two across it 1.84 each on average. These counts move charge from anions to cations, so they compare only between sites with like neighbours, and to about 0.03 electron. In our tests such counts followed large changes of a gradient, but not always those of about 10%.", "Where the asymmetry is near 1, Vzz's sign and axis say little."]}, "run_times": {"this_property": ["r²SCAN single point with electric field gradients (16 atoms, 200 k-points): 32 s on 4 vCPUs (Intel Xeon).", "r²SCAN single point (16 atoms, 200 k-points): 65 s on 4 vCPUs (Intel Xeon).", "Together these used 6.5 vCPU-minutes."]}}